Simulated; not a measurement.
{"formula": "TaNi12In3", "space_group": "P4/mmm", "property": "electric field gradients and quadrupole couplings", "method": {"name": "r²SCAN", "program": "our DFT code", "known_error": "In our tests on 74 crystals, none a known magnet or with a U, 83 quadrupole couplings lay typically 10% from the measured ones, but small ones can be far off, and in four salts with nearly degenerate d orbitals Fe's Mössbauer splittings were mostly 1.6 to 3 times too large."}, "notes": ["The gradients are for atoms at rest. Vzz is the tensor's principal value of largest size. A coupling is the size of eQVzz/h, for the isotope's tabulated quadrupole moment Q (Stone, IAEA, INDC(NDS)-0833, 2021). A site's number counts its element's sites in the structure's order.", "Spin–orbit coupling is left out, which can move the gradients at and beside Ta and In. In our tests it moved some heavy elements' by next to nothing, and Bi's in Bi₂Se₃ by over half.", "The gradients are those of the magnetic state, whose order, uneven filling of the orbitals or slight distortion can give a site a gradient or an asymmetry that the structure's symmetry forbids. Where it makes a site's atoms differ, the largest is given. An NQR line leaves out the hyperfine field of that order, which would split it."], "caution": "Some of these results are doubtful; see the notes after them.", "structure": {"cell": {"a": 3.677, "c": 14.726}, "sites": [["Ta", "1a", 0, 0, 0], ["Ni", "1c", 0.5, 0.5, 0], ["Ni", "1d", 0.5, 0.5, 0.5], ["Ni", "2h", 0.5, 0.5, 0.2471], ["Ni", "4i", 0, 0.5, 0.1189], ["Ni", "4i", 0, 0.5, 0.374], ["In", "1b", 0, 0, 0.5], ["In", "2g", 0, 0, 0.2481]], "relaxed_in": "r²SCAN", "starting_structure": "a guess, made by putting other elements into a known structure and scaling its cell"}, "values": {"sites": {"Ta": {"Vzz_1e21_V_per_m2": 2.85, "asymmetry": 0.0, "isotope": "181Ta", "quadrupole_coupling_size_MHz": 219, "highest_NQR_line_MHz": 46.9}, "Ni1": {"Vzz_1e21_V_per_m2": -4.27, "asymmetry": 0.0, "isotope": "61Ni", "quadrupole_coupling_size_MHz": 16.7, "highest_NQR_line_MHz": 8.37}, "Ni2": {"Vzz_1e21_V_per_m2": 0.05, "asymmetry": 0.0, "isotope": "61Ni", "quadrupole_coupling_size_MHz": 0.198, "highest_NQR_line_MHz": 0.099}, "Ni3": {"Vzz_1e21_V_per_m2": -2.11, "asymmetry": 0.0, "isotope": "61Ni", "quadrupole_coupling_size_MHz": 8.26, "highest_NQR_line_MHz": 4.13}, "Ni4": {"Vzz_1e21_V_per_m2": -3.25, "asymmetry": 0.23, "isotope": "61Ni", "quadrupole_coupling_size_MHz": 12.7, "highest_NQR_line_MHz": 6.43}, "Ni5": {"Vzz_1e21_V_per_m2": -0.92, "asymmetry": 0.72, "isotope": "61Ni", "quadrupole_coupling_size_MHz": 3.59, "highest_NQR_line_MHz": 1.95}, "In1": {"Vzz_1e21_V_per_m2": -0.3, "asymmetry": 0.0, "Vzz_axis": "along c", "isotope": "115In", "quadrupole_coupling_size_MHz": 5.68, "highest_NQR_line_MHz": 0.947}, "In2": {"Vzz_1e21_V_per_m2": 0.58, "asymmetry": 0.0, "Vzz_axis": "along c", "isotope": "115In", "quadrupole_coupling_size_MHz": 10.9, "highest_NQR_line_MHz": 1.81}}}, "ground_state": {"method": "r²SCAN", "program": "our DFT code", "energy_above_hull_meV_per_atom": 35, "magnetic_order": "ferromagnetic", "kind_of_order_is_decided_in_this_method": false}, "notes_on_the_results": {"notes": ["By Löwdin's projections, In1's p orbital along the axis of Vzz holds 0.86 electrons, and the two across it 0.85 each on average; In2's p orbital along the axis of Vzz holds 0.88 electrons, and the two across it 0.86 each on average. These counts move charge from anions to cations, so they compare only between sites with like neighbours, and to about 0.03 electron. In our tests an imbalance of under 0.2 electron followed the gradient poorly.", "The gradient at Ni1, Ni2, Ni3, Ni4 and Ni5 is less sure than the known error says. In our repeats of gradients over 0.3 × 10²¹ V/m² that passed our other checks, our DFT code's and VASP's sizes differed by over a quarter at 17 of 48 sites of Ni and 12 of 44 of Ir, against 4% of all others.", "At Ta, Ni1, Ni2, Ni3, Ni4 and Ni5, a coarser mesh of k-points may change the gradient by up to a quarter, or by 0.04 × 10²¹ V/m² where it is small.", "The remaining notes are on the crystal's structure and ground state.", "The magnetic order is undecided, since the lowest states are too close to rank with confidence. DFT often gives a metal weak moments that the real one lacks, so this one's may not be real."]}, "run_times": {"this_property": ["Our DFT code, r²SCAN single point with electric field gradients, 2 runs (16 atoms, spin-polarised): 30 s (484 k-points) and 1.7 min (864 k-points) on 16 vCPUs.", "Our DFT code, r²SCAN single point (16 atoms, 1,296 k-points, spin-polarised): 4.7 min on 16 vCPUs (Intel Xeon).", "Together these used 1.8 vCPU-hours."]}}